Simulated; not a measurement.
{"formula": "Ca5Ga6O14", "space_group": "Cmc2_1", "property": "surface energy and band edges", "of": {"face": "(1 0 0)", "terminations": ["2 O, with CaGa at 0.20 Å beneath it as cut", "CaGa2O4, with 2 O at 1.44 Å beneath it as cut"]}, "method": {"name": "r²SCAN on a slab, with HSE06 for the band edges that are marked so", "program": "dft", "known_error": "In our tests on ten faces, ionisation energies were on average 0.4 eV off in HSE06 and 0.8 in r²SCAN, and up to 1.1 and 1.7 too low (MgO), and seven faces' affinities 0.3 and 0.4 eV off on average, and up to 0.9 and 1.2; the surface energy is untested."}, "notes": ["Those differ slightly, which adds to the error of any difference between the runs, and can by itself fail a check.", "The cut parts groups that share a corner in the crystal, and leaves the bridging O on only one of them. Such a face may bond again in a way that wasn't found, and lie much lower.", "The band edges are the crystal's own, and leave out the face's states in the gap, which either side may hold.", "The slab's two sides differ, so its energy and stress are their means, and any pair of numbers is in the order of the terminations.", "The slab is bare and stoichiometric. A learned potential (PET-OMat) chose its cut and starting positions, from which r²SCAN relaxed it, with its middle held. A reconstruction may have been missed.", "The remaining notes are on the crystal's structure and ground state.", "The gap in r²SCAN is typically 20 to 30% too narrow, by our tests."], "caution": "Some of these results are doubtful; see the notes after them.", "structure": {"cell": {"a": 11.49, "b": 11.269, "c": 10.473}, "sites": [["Ca", "4a", 0, 0.0268, 0], ["Ca", "8b", 0.1427, 0.316, 0.0452], ["Ca", "8b", 0.1586, 0.3999, 0.4974], ["Ga", "4a", 0, 0.1997, 0.3049], ["Ga", "4a", 0, 0.4997, 0.2799], ["Ga", "8b", 0.1437, 0.1453, 0.7371], ["Ga", "8b", 0.244, 0.097, 0.2687], ["O", "4a", 0, 0.1129, 0.6723], ["O", "4a", 0, 0.2005, 0.1314], ["O", "4a", 0, 0.3534, 0.3672], ["O", "4a", 0, 0.4884, 0.1082], ["O", "8b", 0.1253, 0.1245, 0.3794], ["O", "8b", 0.1263, 0.4342, 0.8665], ["O", "8b", 0.1608, 0.1494, 0.9096], ["O", "8b", 0.2138, 0.2781, 0.6626], ["O", "8b", 0.2346, 0.028, 0.654]], "relaxed_in": "r²SCAN", "starting_structure": "a calculated one from the Materials Project", "slab": {"atoms": 150, "thickness_A": 17.2, "surface_cell": {"a": 10.47, "b": 11.27, "gamma": 90.0}}}, "values": {"mean_surface_energy_J_per_m2": 1.31, "ionisation_energy_eV": [5.76, 7.06], "electron_affinity_eV": [1.93, 3.23], "ionisation_energy_hse06_eV": [6.47, 7.77], "electron_affinity_hse06_eV": [1.56, 2.86], "filled_surface_states_above_valence_top_eV": 1.21, "empty_surface_states_below_conduction_bottom_eV": 0.21, "mean_tensile_surface_stress_averaged_over_directions_N_per_m": -0.9, "outer_atoms_move_out_from_slab_middle_A": [{"O": {"least": -0.34, "greatest": 0.02}}, {"Ca": -0.52, "O": {"least": -0.22, "greatest": 0.03}, "Ga": -0.24}]}, "ground_state": {"method": "r²SCAN", "program": "dft", "energy_above_hull_meV_per_atom": 2, "magnetic_order": "none"}, "notes_on_the_results": {"notes": ["The surface stress isn't converged with thickness: a thinner slab gives -0.6 N/m.", "The cut breaks 10.2 Ca–O (2.28 to 2.63 Å) and 5.1 Ga–O (1.82 to 1.87 Å) bonds per nm², besides 1.7 Ca–O (3.20 Å) contacts, for the two new faces together."]}, "run_times": {"this_property": ["The learned potential PET-OMat, first guess at the structure, which DFT may not use (50 atoms): 13 s on 4 vCPUs (Intel Xeon).", "The learned potential PET-OMat, screening and relaxations of candidate slabs, 6 runs: from 2.5 min (at most 128 atoms, 1 face) to 19 min (at most 200 atoms, 8 faces) on 16 vCPUs (AMD EPYC), summing to 47 min.", "r²SCAN relaxation in a fixed cell, 6 runs (4 k-points, cell with vacuum): from 46 s (100 atoms, 6 steps) to 2.5 min (150 atoms, 6 steps) on 16 vCPUs (AMD EPYC), summing to 9.0 min.", "r²SCAN single point, 13 runs: from 16 s (50 atoms, 3×3×3 k-mesh) to 1.7 min (150 atoms, 6 k-points, cell with vacuum) on 16 vCPUs (AMD EPYC), summing to 14 min.", "r²SCAN single point, 3 runs (50 atoms): from 35 s (18 k-points) to 49 s (20 k-points) on 4 vCPUs (AMD EPYC), summing to 2.1 min.", "r²SCAN single point with band energies, 3 runs (150 atoms, cell with vacuum): from 3.4 min (4 k-points, bands at 12 k-points) to 6.2 min (6 k-points, bands at 14 k-points) on 16 vCPUs (AMD EPYC), summing to 14 min.", "r²SCAN single point with band energies, 2 runs (50 atoms, bands at 1 k-point): 26 s (8 k-points) and 38 s (16 k-points) on 4 vCPUs (AMD EPYC).", "r²SCAN single point, 2 runs (100 atoms, cell with vacuum): 3.8 min (9 k-points) and 13 min (49 k-points) on 16 vCPUs (AMD EPYC).", "HSE06 single point with band energies (50 atoms, 8 k-points, bands at 1 k-point): 81 s on 16 vCPUs (AMD EPYC).", "HSE06 single point, 2 runs (100 atoms, 4 k-points, cell with vacuum): 89 min each on 32 vCPUs.", "Together these used 122 vCPU-hours.", "These runs were for 5 cuts of its faces together."]}}